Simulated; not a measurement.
{"formula": "BiO(NO3)", "space_group": "Pcca", "property": "point defect", "of": {"defect": "O vacancy", "site": ["O", "4d", 0.25, 0, 0.0141]}, "method": {"name": "HSE06 supercell at one k-point, with the atoms held where r²SCAN+rVV10 left them after a search in PBEsol, and corrected for its size", "program": "VASP 6.6.1, with our DFT code for the band gap and the permittivities, and pydefect 0.10.1 for the correction", "known_error": "Seven anion vacancies' levels were 0.5 eV from measured ones on average."}, "notes": ["In such a compound of Bi, HSE06's gap may be too wide as well as too narrow, and the levels' depths err with it.", "The remaining notes are on the crystal's structure and ground state.", "Without spin–orbit coupling, a wide gap in r²SCAN+rVV10 of an oxide of Bi is typically within about 10% of the measured edge of absorption.", "With spin–orbit coupling a gap in r²SCAN+rVV10 is usually too narrow, so it needn't be nearer the real one than the gap without."], "caution": "Some of these results are doubtful; see the notes after them.", "structure": {"cell": {"a": 5.63, "b": 9.223, "c": 5.646}, "sites": [["Bi", "4c", 0, 0.1321, 0.25], ["N", "4c", 0, 0.6366, 0.25], ["O", "4c", 0, 0.5067, 0.25], ["O", "4d", 0.25, 0, 0.0141], ["O", "8f", 0.1351, 0.2896, 0.8878]], "relaxed_in": "r²SCAN+rVV10", "starting_structure": "a guess, made by putting other elements into another crystal's structure, and relaxing or resizing it with learned potentials"}, "values": {"host_band_gap_eV": 4.09, "stable_charges": [2, 0], "further_charges_may_be_stable": true, "transition_levels": [{"charges": "+2/0", "above_valence_band_eV": 2.65, "below_conduction_band_eV": 1.44}]}, "ground_state": {"method": "r²SCAN+rVV10", "program": "our DFT code", "energy_above_hull_meV_per_atom": 0, "magnetic_order": "none"}, "notes_on_the_results": {"notes": ["Charges from +2 to 0 were calculated, in a supercell of 96 atoms whose images lie 11.3 Å apart. There, at one mean-value k-point, away from Γ, VASP relaxed nine defect structures with PBEsol, and then, with r²SCAN+rVV10, the best at each charge that the defect held. A relaxation stops, often at its first step in the second functional, once it is predicted to gain under 4 meV more in the first or 8 meV in the second, and that gain is counted. One that runs out of steps may have up to 50 meV left. The size correction (after Kumagai and Oba) uses a static permittivity of 11 to 44 by axis. Of two sites it is on the one that is lowest at a charge of +2, by 0.58 eV in PBEsol. Its other charges were started only there, and on another site its levels may differ.", "VASP then ran HSE06 on three of the defect's structures and on the perfect cell, with the atoms held. Those are the states that were stable in r²SCAN or might become so, and the hybrid hasn't tested any other charge. The valence-band top is the perfect cell's highest level, moved by r²SCAN's step from its k-point to the true top, and the gap of 4.1 eV is HSE06's by our DFT code. These values leave out spin–orbit coupling, which narrows the ground state's gap by 0.60 eV.", "As the Fermi level rises through the gap, the defect's charge goes from +2 to 0. (+2/0) lies 2.65 eV above the valence-band top and 1.44 eV below the conduction-band bottom. It takes more than one electron at once (negative U), and there the charge +1 lies 0.14 eV higher. No negative state was found to be stable in the gap.", "Counting from the valence-band top, the study from r²SCAN+rVV10's energies, in the same gap, has (+2/0) at 2.62 eV.", "At a charge of +2, its 4 nearest Bi (at first 2.29 to 2.39 Å away) move about 0.25 Å outwards. At a charge of 0, its 4 nearest Bi (at first 2.29 to 2.39 Å away) move by up to 0.1 Å outwards and 0.1 Å inwards.", "It didn't settle on every site, so a lower one may have been missed. No run was made at a negative charge, since the search stops where PBEsol shows no level of the defect's own for more electrons, so such a state isn't ruled out."]}, "run_times": {"this_property": ["Our DFT code, r²SCAN single point (24 atoms, 36 k-points): 14 s on 4 vCPUs (AMD EPYC).", "Our DFT code, r²SCAN single point (24 atoms, 150 k-points): 9 s on 16 vCPUs (AMD EPYC).", "Our DFT code, r²SCAN single point with band energies, 3 runs (24 atoms, 36 k-points): from 8 s (bands at 50 k-points) to 10 s (bands at 44 k-points) on 16 vCPUs (AMD EPYC), summing to 28 s.", "Our DFT code, HSE06 single point with band energies, 2 runs (24 atoms, 18 k-points): 50 s (bands at 1 k-point) and 61 s (bands at 3 k-points) on 16 vCPUs (Intel Xeon).", "Our DFT code, r²SCAN single point with band energies (24 atoms, 64 k-points, bands at 4 k-points): 25 s on 4 vCPUs (Intel Xeon).", "Our DFT code, r²SCAN DFPT Γ-point phonons, permittivity and Born charges with their ground state (24 atoms, 36 k-points, further k-points of its own for the field's response): 1.8 min on 16 vCPUs (Intel Xeon).", "Our DFT code, r²SCAN DFPT Γ-point phonons with their ground state (24 atoms, 120 k-points): 2.4 min on 16 vCPUs (Intel Xeon).", "pydefect, finite-size charge corrections, 9 runs: 2 to 4 s each on 4 vCPUs (AMD EPYC), summing to 22 s.", "Its runs, timed or not, include those on the perfect crystal, and the semilocal search for the defect's structures."]}}